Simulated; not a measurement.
{"formula": "Gd2Ge2O7", "space_group": "Fd-3m", "property": "phonon spectrum", "method": {"name": "harmonic phonons by finite displacements in r²SCAN", "program": "The DFT code for the forces and phonopy 4.13 for the interpolation, with our own scripts for the force constants and sums", "known_error": "In our tests of r²SCAN on magnetic insulators, mostly with a U, the highest optical frequency at Γ, without any longitudinal shift, was typically 1% from the measured one and at worst 35% (17 crystals), and the entropy, which lacks the spins' part, up to 22% too low (4)."}, "notes": ["The force constants are from frozen waves at 4 distinct wavevectors, on a superlattice that is at least 14 Å across.", "Its magnetic state has less symmetry than its space group, as has any distortion that comes with it, which can split modes, and where it makes two kinds of one named point, the softer is listed.", "The LO–TO splitting is from Born charges and ε∞ found by perturbation theory with PBEsol, on the crystal as relaxed in PBEsol, so the longitudinal modes and the highest frequency are less sure than the rest.", "The sums over the modes are given whether or not the crystal survives to each temperature, and leave out anharmonicity, thermal expansion and the spins' part.", "An instability between the calculated wavevectors could be missed, as could a weak one to a uniform strain.", "The Debye temperature is that of a Debye spectrum with the same mean frequency, and can lie far from the usual one, which rests on the sound waves.", "The dispersion's lines are in the reciprocal axes of the conventional cell, and run from Γ up to the wave that doubles the primitive cell. A point with * is interpolated, which is least sure for the lowest branches, and can make a real mode imaginary. At ζ = 0 the longitudinal modes have their shift for that direction. The moments make some equivalent directions unlike. Each line is only one of those, and its indices don't say which.", "The remaining notes are on the crystal's structure and ground state.", "The gap in r²SCAN is typically 20 to 30% too narrow, by our tests.", "r²SCAN can choose the wrong magnetic order, or give one to a crystal that really has none."], "caution": "The crystal's structure or ground state is in some doubt; see the notes after the results.", "values": {"has_imaginary_modes": false, "highest_frequency_cm-1": 748, "optical_frequencies_at_gamma_cm-1": [59, 59, 59, 103, 103, 127, 127, 127, 144, 144, 144, 201, 201, 201, 262, 262, 262, 269, 269, 284, 286, 286, 286, 315, 317, 317, 317, 349, 349, 349, 378, 378, 378, 388, 388, 418, 418, 418, 440, 440, 468, 468, 468, 472, 472, 472, 483, 483, 483, 558, 561, 584, 584, 584, 607, 607, 607, 664, 664, 664, 725, 725, 725], "frequencies_at_zone_boundary_cm-1": {"L": [61, 73, 73, 83, 83, 107, 107, 135, 140, 140, 140, 141, 180, 192, 213, 224, 226, 226, 237, 237, 264, 274, 274, 277, 277, 292, 296, 315, 326, 328, 328, 346, 346, 352, 352, 394, 394, 407, 407, 418, 453, 453, 464, 464, 471, 476, 476, 476, 483, 524, 524, 547, 558, 578, 578, 584, 601, 607, 607, 634, 634, 654, 665, 735, 735, 742], "X": [73, 73, 88, 88, 95, 95, 126, 126, 134, 134, 157, 157, 213, 213, 217, 217, 219, 219, 230, 230, 246, 246, 277, 277, 298, 298, 306, 306, 311, 311, 336, 336, 345, 345, 383, 383, 395, 395, 405, 405, 440, 440, 450, 450, 470, 470, 488, 488, 519, 519, 550, 550, 556, 556, 591, 591, 604, 604, 608, 608, 649, 649, 696, 696, 746, 746]}, "dispersion_cm-1": {"(ζ, 0, 0)": {"ζ = 0": [0, 0, 0, 59, 59, 59, 103, 103, 127, 127, 134, 145, 145, 151, 201, 201, 201, 262, 262, 269, 269, 284, 286, 286, 286, 286, 315, 317, 317, 317, 349, 349, 349, 378, 378, 388, 388, 416, 418, 418, 440, 440, 463, 468, 468, 472, 472, 472, 483, 483, 483, 551, 558, 561, 584, 584, 607, 607, 607, 658, 664, 664, 664, 725, 725, 725], "ζ = 1/2*": [57, 57, 70, 70, 70, 99, 105, 117, 138, 138, 146, 146, 160, 169, 201, 201, 216, 247, 247, 264, 265, 271, 282, 282, 288, 299, 302, 314, 329, 329, 332, 338, 349, 349, 372, 372, 393, 405, 405, 424, 440, 440, 468, 468, 469, 469, 475, 487, 496, 496, 515, 551, 557, 571, 571, 579, 608, 608, 611, 646, 655, 655, 672, 717, 737, 737], "ζ = 1": [73, 73, 88, 88, 95, 95, 126, 126, 134, 134, 157, 157, 213, 213, 217, 217, 219, 219, 230, 230, 246, 246, 277, 277, 298, 298, 306, 306, 311, 311, 336, 336, 345, 345, 383, 383, 395, 395, 405, 405, 440, 440, 450, 450, 470, 470, 488, 488, 519, 519, 550, 550, 556, 556, 591, 591, 604, 604, 608, 608, 649, 649, 696, 696, 746, 746]}, "(ζ, ζ, 0)": {"ζ = 0": [0, 0, 0, 59, 59, 59, 103, 103, 127, 127, 134, 145, 145, 151, 201, 201, 201, 262, 262, 269, 269, 284, 286, 286, 286, 286, 315, 317, 317, 317, 349, 349, 349, 378, 378, 388, 388, 416, 418, 418, 440, 440, 463, 468, 468, 472, 472, 472, 483, 483, 483, 551, 558, 561, 584, 584, 607, 607, 607, 658, 664, 664, 664, 725, 725, 725], "ζ = 1/2*": [66, 73, 75, 78, 87, 101, 111, 127, 135, 142, 148, 159, 170, 189, 198, 203, 221, 239, 252, 254, 263, 267, 267, 272, 282, 296, 306, 319, 319, 324, 334, 337, 348, 356, 363, 373, 389, 404, 415, 435, 437, 440, 461, 463, 475, 476, 480, 483, 501, 502, 525, 549, 556, 580, 581, 587, 603, 607, 607, 618, 639, 657, 675, 724, 735, 745], "ζ = 1": [73, 73, 88, 88, 95, 95, 126, 126, 134, 134, 157, 157, 213, 213, 217, 217, 219, 219, 230, 230, 246, 246, 277, 277, 298, 298, 306, 306, 311, 311, 336, 336, 345, 345, 383, 383, 395, 395, 405, 405, 440, 440, 450, 450, 470, 470, 488, 488, 519, 519, 550, 550, 556, 556, 591, 591, 604, 604, 608, 608, 649, 649, 696, 696, 746, 746]}, "(ζ, ζ, ζ)": {"ζ = 0": [0, 0, 0, 59, 59, 59, 103, 103, 127, 127, 134, 145, 145, 151, 201, 201, 201, 262, 262, 269, 269, 284, 286, 286, 286, 286, 315, 317, 317, 317, 349, 349, 349, 378, 378, 388, 388, 416, 418, 418, 440, 440, 463, 468, 468, 472, 472, 472, 483, 483, 483, 551, 558, 561, 584, 584, 607, 607, 607, 658, 664, 664, 664, 725, 725, 725], "ζ = 1/4*": [51, 51, 60, 71, 71, 94, 106, 106, 134, 134, 142, 143, 159, 166, 196, 210, 210, 254, 254, 265, 270, 270, 279, 286, 286, 290, 304, 316, 324, 324, 338, 349, 349, 360, 360, 384, 384, 417, 419, 419, 440, 440, 469, 471, 471, 472, 478, 478, 483, 499, 499, 548, 558, 573, 581, 581, 605, 607, 608, 649, 649, 656, 664, 730, 730, 734], "ζ = 1/2": [61, 73, 73, 83, 83, 107, 107, 135, 140, 140, 140, 141, 180, 192, 213, 224, 226, 226, 237, 237, 264, 274, 274, 277, 277, 292, 296, 315, 326, 328, 328, 346, 346, 352, 352, 394, 394, 407, 407, 418, 453, 453, 464, 464, 471, 476, 476, 476, 483, 524, 524, 547, 558, 578, 578, 584, 601, 607, 607, 634, 634, 654, 665, 735, 735, 742]}}, "density_of_states": {"bin_width_cm-1": 40, "percent_of_modes": [0, 5, 6, 7, 4, 6, 9, 7, 9, 4, 6, 9, 5, 5, 4, 7, 3, 1, 4]}, "mean_frequency_cm-1": 370, "mean_frequency_by_element_cm-1": {"Gd": 138, "Ge": 269, "O": 464}, "debye_temperature_of_the_mean_frequency_K": 709, "widest_gap_cm-1": 0, "zero_point_energy_meV_per_atom": 68.7, "vibrational_free_energy_meV_per_atom": {"50 K": 69, "100 K": 67, "200 K": 59, "298 K": 44, "600 K": -39, "1000 K": -204}, "vibrational_entropy_J_per_K_mol_atoms": {"50 K": 1.2, "100 K": 4.3, "200 K": 11.7, "298 K": 18.4, "600 K": 33.2, "1000 K": 45.3}, "isochoric_heat_capacity_J_per_K_mol_atoms": {"50 K": 2.6, "100 K": 7.0, "200 K": 14.6, "298 K": 18.8, "600 K": 23.1, "1000 K": 24.2}, "isochoric_specific_heat_at_298_K_J_per_g_K": 0.361, "mean_on_site_force_constant_N_per_m": {"Gd": 252, "Ge": 365, "O": 224}, "rms_displacement_along_one_axis_at_298_K_Å": {"Gd": 0.07, "Ge": 0.052, "O": 0.066}, "rms_displacement_along_one_axis_at_0_K_Å": {"Gd": 0.032, "Ge": 0.032, "O": 0.051}}, "structure": {"origin_choice": 2, "cell": {"a": 10.005}, "sites": [["Gd", "16c", 0, 0, 0], ["Ge", "16d", 0.5, 0.5, 0.5], ["O", "8a", 0.125, 0.125, 0.125], ["O", "48f", 0.4252, 0.125, 0.125]], "relaxed_in": "r²SCAN", "starting_structure": "a guess, made by putting other elements into another crystal's structure, and relaxing or resizing it with learned potentials"}, "ground_state": {"method": "r²SCAN", "program": "dft", "energy_above_hull_meV_per_atom": 10, "magnetic_order": "antiferromagnetic"}, "notes_on_the_results": {"notes": ["The optical frequencies at Γ are without the shift of the longitudinal modes, which takes none above the highest.", "The zone's boundary is listed only where a wave doubles the cell. The softest mode there has 100% of its kinetic energy on Gd, and moves the atoms mostly across the wavevector. Gd moves furthest.", "The spectrum has no gap wider than 6 cm⁻¹.", "The forces are those of its calculated antiferromagnetic order at 0 K.", "The remaining notes are on the crystal's structure and ground state.", "The crystal lies 10 meV per atom above another structure of this formula, one from OQMD in space group P4_12_12."]}, "run_times": {"this_property": ["r²SCAN single point (22 atoms, 4×4×4 k-mesh, spin-polarised): 27 s on 4 vCPUs (AMD EPYC).", "r²SCAN single point, 49 runs (spin-polarised): from 23 s (22 atoms, 4×4×4 k-mesh) to 65 s (44 atoms, 32 k-points) on 16 vCPUs (AMD EPYC), summing to 37 min.", "PBEsol single point (22 atoms, 4×4×4 k-mesh, spin-polarised): 20 s on 4 vCPUs (AMD EPYC).", "PBEsol single point (22 atoms, 6×6×6 k-mesh, spin-polarised): 13 s on 16 vCPUs (AMD EPYC).", "PBEsol relaxation (22 atoms, 4×4×4 k-mesh, spin-polarised, 5 steps): 15 s on 16 vCPUs (AMD EPYC).", "PBEsol single point with band energies, 3 runs (22 atoms, 6×6×6 k-mesh, spin-polarised): from 19 s (bands at 15 k-points) to 28 s (bands at 53 k-points) on 16 vCPUs (AMD EPYC), summing to 67 s.", "PBEsol DFPT permittivity and Born charges with their ground state (22 atoms, 4×4×4 k-mesh, further k-points of its own for the field's response, spin-polarised): 61 s on 16 vCPUs (AMD EPYC).", "phonopy, phonon spectrum and thermal properties from given force constants (22 atoms): 6 s on 4 vCPUs (AMD EPYC).", "phonopy, phonon density of states from given force constants (22 atoms): 5 s on 4 vCPUs (AMD EPYC).", "phonopy, phonon dispersion from given force constants (22 atoms): 2 s on 4 vCPUs (AMD EPYC).", "Together these used 11 vCPU-hours."]}}